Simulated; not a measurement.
{"formula": "Hf2RuB2", "space_group": "P4/mbm", "property": "magnetic moments under pressure", "method": {"name": "r²SCAN, from cells of slightly less and more volume with the shape and atoms relaxed, at 0 K", "program": "dft", "known_error": "In our tests of r²SCAN on three strongly magnetic metals, the net moment's fall with pressure was within 12% of the measured one in two of them, but three times too small in YFe₂, and in 29 crystals whose d ln m/d ln V was 1 or more, another meta-GGA found no magnetic order in half, and typically differed by a factor of two in the rest."}, "notes": ["The values leave out spin–orbit coupling."], "caution": "The crystal's structure or ground state is in some doubt; see the notes after the results.", "values": {"log_moment_slope_with_log_volume": null, "hydrostatic_bulk_modulus_GPa": 229}, "structure": {"cell": {"a": 6.113, "c": 3.409}, "sites": [["Hf", "4g", 0.1803, 0.6803, 0], ["Ru", "2b", 0, 0, 0.5], ["B", "4h", 0.3928, 0.8928, 0.5]], "relaxed_in": "r²SCAN", "starting_structure": "a calculated one from the Alexandria database"}, "ground_state": {"method": "r²SCAN", "program": "dft", "energy_above_hull_meV_per_atom": 83, "magnetic_order": "ferromagnetic", "kind_of_order_is_decided_in_this_method": false}, "notes_on_the_results": {"notes": ["With 2% less and more volume (steps of 0.02 in ln V), and the shape and atoms relaxed, in the same magnetic order, the pressure changes by +4.76 and −4.39 GPa, which is a bulk modulus of 229 GPa. Each 1% of volume changes a by 0.31% and c by 0.37%.", "The moments are too weak for a slope, at 0.032 μB per atom. From the squeezed cell to the stretched one, the integral of the spin density's size is 0.016, 0.032 and 0.041 μB per atom.", "The remaining notes are on the crystal's structure and ground state.", "The magnetic order is undecided, since the lowest states are too close to rank with confidence. DFT often gives a metal weak moments that the real one lacks, so this one's may not be real."]}, "run_times": {"this_property": ["r²SCAN relaxation in a fixed cell, 6 runs (10 atoms, 640 k-points, spin-polarised): from 16 s (1 step) to 51 s (2 steps) on 16 vCPUs (Intel Xeon), summing to 3.6 min."]}}